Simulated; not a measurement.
{"conductor": "CoAl (CsCl type)", "space_group": "Pm-3m (221)", "shape": "a free-standing wire along [111]", "atoms_in_the_bare_cut's_repeat": "Al61Co61", "nominal_diameter_nm_at_PBEsol's_lattice": 1.89, "series": ["The wires of CoAl (CsCl type) along [111]"], "about": "The ballistic conductance counts the channels that are open along the current, with the atoms at rest. It's the most that this perfect periodic structure could pass, with ideal contacts, and isn't a resistivity: a real line conducts far less once it's longer than a mean free path, and roughness can scatter its surface's states most.", "method": "Plane-wave PAW DFT in VASP, in PBEsol and RPBE, at 450 eV, with the datasets Al and Co, about 11 Å of vacuum and no dipole correction. The structure is PBEsol's, and in RPBE it's scaled evenly to that method's own bulk volume, without being relaxed again. The self-consistent run, which gives the work function, has a Gaussian smearing of 0.06 eV, and k-points that span 60 Å or more. In its fixed potential we took the bands and their slopes at 13 k-points in PBEsol. Our own script then continued each level linearly across its cell of that mesh, found the chemical potential at 300 K, and averaged the number of open channels over the electrons' energies. The bulk's values are calculated likewise, along the same direction. The nominal diameter and cross-section are those of a cylinder that holds the conductor's atoms at the bulk's mean volume for an atom. The excess energy is at 0 K, over as much of the bulk crystal as its atoms make. 1 fΩ m² is 10⁻¹⁵ Ω m², and one quantum is 77.5 µS.", "structure_found_by": "Of the round cuts of about this diameter through the crystal, we took the one that breaks the fewest bonds for its girth and keeps near the formula, by a count of bonds and not by DFT. It keeps PBEsol's bulk lattice along its axis, in the shortest repeat. PBEsol relaxed all its atoms, both as cut and from a shaken start with no symmetry. The shaken one ended no lower, to within 27 meV, so PBEsol then relaxed the other. Longer repeats and other packings weren't searched, so it needn't be the lowest form, and a real wire might reconstruct or break up. PBEsol's relaxation has 0.1 eV of smearing, and k-points that span 40 Å or more. With those it also tried a start with parallel moments and one with mixed signs. The cell is 0.010 eV lower with moments, so it was relaxed again with them, and the other methods start from those. Each method's final run also started from larger moments, whose state is taken, with no further relaxation, if it's over 3 meV lower. Another magnetic order may be lower still.", "tests": "Our sums gave free electrons' exact conductance within 1% in one, two and three dimensions, but they can miscount at a node or a small gap, usually upwards, unless the mesh there is very fine. Several metals' bulk conductances are within about 1% of those that a second code, our DFT code, gave by another method, and CoSi's and CuAl2's within 3%. A finer mesh moved most tested bulks' by at most about 1%. In six wires, of Cu, Ru, Mo, NiAl, CoSi and NbAs, a cutoff of 600 eV, 5 Å more vacuum or denser k-points in the self-consistent run moved r²SCAN's conductance by at most 1.3%, its excess energy by 0.2% and its work function by 0.09 eV (2%). Two other settings matter more. ", "lab_check": "The conductance hasn't been checked against measurements. The work functions missed our check, on 24 clean faces of ten elements, in films of 1.5 nm or more, against Derry, Kern and Worth's recommended values (as arXiv:1902.07811 quotes them). On average r²SCAN's were 0.28 eV (5.9%) off, PBEsol's 0.20 eV (4.2%) and RPBE's 0.41 eV (8.7%), mostly too low, where our mark was 5%. Their changes between faces were 38 to 43% off, against a mark of 35%, though about 89% had the right sign.", "doubts": ["Some of these results are doubtful; see the notes after them."], "results": {"PBEsol": {"ballistic_conductance_along": {"[111]": {"in_quanta_of_2e2_over_h": 9.63, "per_area_of_the_cross_section_per_fOhm_m2": 0.266, "the_bulk's_per_fOhm_m2": 0.439, "over_the_bulk's": 0.605, "percent_in_the_up_spin": 50, "conductivity_over_the_bulk's_if_all_states_had_one_lifetime": 0.192}}, "density_of_states_at_the_chemical_potential_per_eV_and_atom_of_the_conductor": 0.576, "the_bulk's_density_of_states": 0.343, "work_function_eV": 4.85, "excess_energy_eV_per_atom": 0.396, "excess_energy_per_nominal_surface_J_m2": 2.66, "moments_in_the_atoms'_spheres_muB": {"least": -0.48, "most": 0.47, "sum": 0.95}}, "r²SCAN": {"no_result": "A run in r²SCAN gave no result, as it passed its time limit."}, "RPBE": {"lengths_scaled_by": 1.0172, "ballistic_conductance_along": {"[111]": {"in_quanta_of_2e2_over_h": 12.4, "per_area_of_the_cross_section_per_fOhm_m2": 0.331, "the_bulk's_per_fOhm_m2": 0.421, "over_the_bulk's": 0.786, "percent_in_the_up_spin": 48, "conductivity_over_the_bulk's_if_all_states_had_one_lifetime": 0.251}}, "density_of_states_at_the_chemical_potential_per_eV_and_atom_of_the_conductor": 0.606, "the_bulk's_density_of_states": 0.374, "work_function_eV": 4.61, "excess_energy_eV_per_atom": 0.334, "excess_energy_per_nominal_surface_J_m2": 2.17, "moments_in_the_atoms'_spheres_muB": {"least": -0.86, "most": 0.85, "sum": 1.47}, "another_state_of_the_spins": {"from": "larger starting moments", "the_cell's_energy_over_the_state_above_eV": 0.003, "moments_muB": {"least": -0.86, "most": 0.85, "sum": 2.26}}}}, "agreement_on_the_conductance_per_area": {"[111]": {"range_across_methods_as_percent_of_their_mean": 22, "it_is": "below the bulk's in every method"}}, "inside_the_wire": {"about": "In PBEsol. The shares of the conductance along [111] weigh each state by its projections on the atoms' spheres, which favour d orbitals.", "a_bond_joins_atoms_of_the_ideal_cut_within_A": 2.93, "percent_of_the_bulk's_bonds_lost": 13, "mean_change_in_a_bond's_length_percent": -0.4, "widest_distance_across_between_nuclei_A": 18.3, "percent_of_atoms_that_lost_a_bond": 39, "percent_of_the_conductance_on_those": 64}, "structure_in_PBEsol": {"repeat_A": [[4.8899, 0.0, 0.0]], "currents'_directions": {"[111]": [1.0, 0.0, 0.0]}, "atoms_A": [["Co", 0.0, 7.35, 12.731], ["Al", 2.445, 7.35, 12.731], ["Al", 4.079, 6.207, 14.711], ["Al", 4.079, 6.207, 10.75], ["Co", 3.255, 8.49, 14.705], ["Co", 1.635, 9.63, 12.731], ["Co", 1.635, 6.21, 14.705], ["Co", 3.255, 8.49, 10.756], ["Co", 3.255, 5.07, 12.731], ["Co", 1.635, 6.21, 10.756], ["Al", 0.811, 8.493, 14.711], ["Al", 4.079, 9.637, 12.731], ["Al", 0.811, 8.493, 10.75], ["Al", 0.811, 5.063, 12.731], ["Al", 2.445, 7.35, 16.709], ["Al", 2.445, 3.905, 10.742], ["Co", 0.0, 10.774, 14.707], ["Co", 0.0, 7.35, 16.684], ["Co", 0.0, 7.35, 8.778], ["Co", 0.0, 3.926, 10.754], ["Al", 2.445, 10.795, 14.72], ["Al", 2.445, 3.905, 14.72], ["Al", 2.445, 7.35, 8.752], ["Co", 0.0, 10.773, 10.754], ["Co", 0.0, 3.927, 14.707], ["Al", 2.445, 10.795, 10.742], ["Al", 4.052, 9.64, 16.696], ["Co", 1.603, 9.626, 16.672], ["Co", 3.287, 11.902, 12.731], ["Co", 3.287, 5.074, 16.672], ["Co", 1.603, 9.626, 8.789], ["Co", 1.603, 2.798, 12.73], ["Co", 3.287, 5.074, 8.789], ["Al", 0.838, 11.929, 12.731], ["Al", 0.838, 5.06, 16.696], ["Al", 4.052, 9.64, 8.765], ["Al", 4.052, 2.771, 12.731], ["Al", 0.838, 5.06, 8.765], ["Co", 3.24, 11.929, 16.689], ["Co", 1.65, 13.068, 14.717], ["Co", 1.65, 13.068, 10.744], ["Co", 3.24, 1.632, 14.716], ["Co", 3.24, 1.632, 10.744], ["Co", 1.65, 2.771, 8.772], ["Al", 0.796, 11.938, 16.7], ["Al", 0.796, 8.493, 18.689], ["Al", 0.796, 11.938, 8.761], ["Al", 0.796, 8.493, 6.772], ["Al", 0.796, 1.618, 14.72], ["Al", 0.796, 1.618, 10.742], ["Co", 3.24, 8.489, 18.676], ["Co", 1.65, 6.211, 18.676], ["Co", 3.24, 11.929, 8.772], ["Co", 1.65, 2.771, 16.689], ["Co", 3.24, 8.489, 6.786], ["Co", 1.65, 6.211, 6.786], ["Al", 4.094, 6.207, 18.689], ["Al", 4.094, 6.207, 6.772], ["Al", 4.094, 2.762, 8.761], ["Al", 4.094, 13.082, 14.719], ["Al", 4.094, 13.082, 10.742], ["Al", 4.094, 2.762, 16.7], ["Al", 2.395, 10.759, 18.635], ["Co", -0.061, 10.765, 18.646], ["Co", 0.061, 14.181, 12.731], ["Co", -0.061, 0.52, 12.73], ["Co", 0.061, 3.934, 6.816], ["Al", 2.395, 10.759, 6.826], ["Al", 2.395, 0.532, 12.731], ["Al", 2.495, 3.941, 6.826], ["Co", 0.061, 3.935, 18.646], ["Co", -0.061, 10.766, 6.816], ["Al", 2.495, 14.168, 12.731], ["Al", 2.495, 3.94, 18.635], ["Co", 0.0, 14.162, 16.663], ["Co", 0.0, 7.35, 20.596], ["Co", 0.0, 7.35, 4.865], ["Co", 0.0, 0.538, 8.798], ["Al", 2.445, 7.35, 20.805], ["Al", 2.445, 7.35, 4.656], ["Al", 2.445, 0.357, 8.693], ["Co", 0.0, 14.162, 8.798], ["Co", 0.0, 0.539, 16.663], ["Al", 2.445, 14.343, 16.768], ["Al", 2.445, 14.343, 8.693], ["Al", 2.445, 0.357, 16.768], ["Co", 1.611, 13.024, 18.636], ["Co", 3.279, 15.301, 14.692], ["Co", 1.611, 9.627, 20.597], ["Co", 3.278, 5.072, 20.596], ["Co", 1.611, 9.627, 4.864], ["Co", 3.279, 5.073, 4.864], ["Co", 1.612, -0.601, 10.77], ["Co", 3.278, 1.677, 6.825], ["Al", 4.062, 13.199, 18.719], ["Al", 4.062, 9.612, 20.79], ["Al", 4.062, 9.612, 4.671], ["Al", 0.828, 5.088, 4.671], ["Co", 3.279, 15.301, 10.77], ["Co", 1.612, 13.023, 6.825], ["Co", 3.279, 1.676, 18.636], ["Co", 1.611, -0.601, 14.692], ["Al", 0.828, 15.461, 14.802], ["Al", 0.828, 15.461, 10.66], ["Al", 0.828, 5.088, 20.79], ["Al", 4.062, 13.199, 6.742], ["Al", 0.828, 1.501, 18.719], ["Al", 4.062, -0.761, 14.802], ["Al", 4.062, -0.761, 10.66], ["Al", 0.828, 1.502, 6.742], ["Al", 0.765, 11.913, 20.634], ["Co", 3.19, 11.836, 20.501], ["Co", 1.7, 16.323, 12.731], ["Co", 1.701, 2.864, 20.502], ["Co", 3.189, 11.837, 4.96], ["Co", 3.189, -1.624, 12.73], ["Co", 1.701, 2.863, 4.959], ["Al", 4.125, 16.476, 12.731], ["Al", 4.125, 2.786, 20.634], ["Al", 0.765, 11.913, 4.827], ["Al", 0.765, -1.776, 12.731], ["Al", 4.125, 2.787, 4.827]], "their_moments_muB": [0.01, 0.0, 0.0, 0.0, 0.01, 0.01, 0.0, 0.0, 0.0, 0.0, 0.0, 0.0, 0.0, 0.0, 0.0, 0.0, 0.0, 0.01, 0.0, -0.01, 0.0, 0.0, 0.0, 0.01, 0.0, 0.0, 0.0, 0.01, 0.01, 0.01, 0.01, -0.01, -0.01, 0.0, 0.0, 0.0, 0.0, 0.0, 0.0, 0.0, 0.0, 0.0, -0.01, -0.01, 0.0, 0.0, 0.0, 0.0, 0.0, 0.0, 0.0, 0.0, 0.0, 0.0, 0.0, 0.0, 0.0, 0.0, 0.0, 0.0, 0.0, 0.0, 0.0, -0.02, -0.02, 0.01, 0.01, 0.0, 0.0, 0.0, -0.02, -0.02, 0.0, 0.0, 0.02, 0.02, 0.0, -0.03, 0.0, 0.0, 0.0, 0.02, 0.0, 0.0, 0.0, 0.0, 0.06, 0.06, 0.06, 0.08, 0.08, -0.09, -0.08, -0.08, 0.0, 0.0, 0.0, 0.0, 0.06, 0.08, 0.08, -0.09, 0.0, 0.0, 0.0, 0.0, 0.0, 0.0, 0.0, 0.0, -0.01, 0.49, 0.49, 0.49, 0.49, -0.5, -0.5, -0.01, -0.01, -0.01, 0.01, 0.01]}, "notes_on_the_results": {"doubts": ["Its moments gain only 10 meV, on few k-points, and weren't checked on denser ones, which removed some such gains in other wires.", "In RPBE two starts ended in different states of the spins. "]}, "run_times": ["PBEsol relaxation of a bulk crystal, in VASP (2 atoms): 5 s on 16 vCPUs (AMD EPYC).", "PBEsol bands of a bulk crystal, in VASP (2 atoms): 82 s on 16 vCPUs (AMD EPYC).", "r²SCAN relaxation of a bulk crystal, in VASP, 2 runs (2 atoms): 16 to 30 s each on 16 vCPUs (AMD EPYC).", "r²SCAN bands of a bulk crystal, in VASP (2 atoms): 194 s on 16 vCPUs (AMD EPYC).", "RPBE relaxation of a bulk crystal, in VASP, 2 runs (2 atoms): 6 to 12 s each on 16 vCPUs (AMD EPYC).", "RPBE bands of a bulk crystal, in VASP (2 atoms): 70 s on 16 vCPUs (AMD EPYC).", "PBEsol relaxation of a wire, in VASP, 4 runs (122 atoms): 5,278 to 18,786 s each on 32 vCPUs (AMD EPYC, Intel Xeon).", "PBEsol single point of a wire, in VASP, 3 runs (122 atoms): 11,725 to 18,823 s each on 32 vCPUs (AMD EPYC, Intel Xeon).", "PBEsol bands of a wire, in VASP (122 atoms): 22,785 s on 32 vCPUs (AMD EPYC).", "PBEsol single point of a bulk crystal, in VASP (2 atoms): 15 s on 16 vCPUs (Intel Xeon).", "single point or bands in VASP, with no result as it passed its time limit, 2 runs: 60,004 s each on 32 vCPUs (AMD EPYC).", "r²SCAN single point of a wire, in VASP (122 atoms): 24,687 s on 32 vCPUs (Intel Xeon).", "r²SCAN single point of a bulk crystal, in VASP (2 atoms): 38 s on 16 vCPUs (Intel Xeon).", "RPBE bands of a wire, in VASP (122 atoms): 57,406 s on 32 vCPUs (Intel Xeon).", "RPBE single point of a wire, in VASP (122 atoms): 13,712 s on 32 vCPUs (AMD EPYC).", "RPBE single point of a bulk crystal, in VASP (2 atoms): 17 s on 16 vCPUs (AMD EPYC)."]}